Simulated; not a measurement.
{"formula": "Hf3Pt5", "space_group": "P4/mmm", "property": "plasma frequency and Fermi velocity", "method": {"name": "r²SCAN", "program": "The DFT code and BoltzTraP2 26.3.1", "known_error": "In our tests on 28 metals, its plasma frequencies missed the measured ones by 13% in the median and were mostly too high, most of all in the magnets Fe and FeSn, at 1.7 and 2.6 times the measured."}, "notes": ["BoltzTraP2 interpolated the bands from 363 irreducible k-points. The sums over the Fermi surface are at 300 K, without spin–orbit coupling. The plasma frequency is Drude's, unscreened. All electrons are taken to have one mean free path λ, which isn't calculated. Correlations that make electrons heavier are left out."], "values": {"plasma_frequency_eV": 4.71, "rms_fermi_velocity_1e5_m_per_s": 6.24, "resistivity_times_mean_free_path_1e-16_ohm_m2": 14.3, "lowest_plasma_frequency_eV": 3.78, "highest_plasma_frequency_eV": 5.11, "resistivity_times_mean_free_path_along_best_axis_1e-16_ohm_m2": 11.9, "resistivity_times_mean_free_path_along_worst_axis_1e-16_ohm_m2": 23.3}, "structure": {"cell": {"a": 3.465, "c": 11.618}, "sites": [["Hf", "1a", 0, 0, 0], ["Hf", "2h", 0.5, 0.5, 0.3598], ["Pt", "1b", 0, 0, 0.5], ["Pt", "2g", 0, 0, 0.2563], ["Pt", "2h", 0.5, 0.5, 0.1199]], "relaxed_in": "r²SCAN", "starting_structure": "a calculated one from the Alexandria database"}, "ground_state": {"method": "r²SCAN", "program": "dft", "energy_above_hull_meV_per_atom": 19, "magnetic_order": "none"}, "notes_on_the_results": {"notes": ["The plasma frequency is 5.11 eV in the ab plane and 3.78 along c, with a root mean square of 4.71. On their own k-mesh, these sums have 0.38 states per eV and atom at the Fermi level.", "The resistivity times λ is 11.9 × 10⁻¹⁶ Ω m² in the ab plane and 23.3 along c, with a harmonic mean of 14.3."]}, "run_times": {"this_property": ["r²SCAN single point with band energies, 2 runs (8 atoms, 324 k-points): 18 s (bands at 70 k-points) and 24 s (bands at 156 k-points) on 4 vCPUs (AMD EPYC).", "r²SCAN single point with band energies, 3 runs (8 atoms, 324 k-points): from 12 s (bands at 363 k-points) to 16 s (bands at 320 k-points) on 16 vCPUs (AMD EPYC), summing to 41 s.", "BoltzTraP2, band interpolation and Boltzmann transport, 3 runs (8 atoms, 5 bands): from 6 s (70 irreducible k-points) to 6 s (363 irreducible k-points) on 4 vCPUs, summing to 18 s.", "Together these used 15 vCPU-minutes."]}}